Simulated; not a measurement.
{"formula": "CaO", "space_group": "Pm-3m", "property": "Seebeck coefficient against doping and temperature", "of": {"carriers": "electrons"}, "method": {"name": "Boltzmann equation at a constant relaxation time, on r²SCAN's bands with spin–orbit coupling", "program": "The DFT code and BoltzTraP2 26.3.1", "known_error": "In our only tests with gaps over 1 eV in r²SCAN, on three oxides and TiCoSb, whose gaps reach 2.2 eV, it fell short of all 14 measured coefficients, typically by a third."}, "notes": ["BoltzTraP2 interpolated the bands from 202 k-points that symmetry leaves distinct, and misses further points near the edges by about 2 meV.", "Each mass is that of one parabolic band with as many electrons and the same conductivity or Seebeck coefficient.", "While one sign of carrier conducts, the coefficient depends on how the relaxation time changes with energy, and not on its length. The second set of values has scattering in proportion to the density of states, which in doped crystals missed measurements by more, nearly always falling short, and sometimes had the wrong sign.", "The highest power factor is sought among the dopings of 10¹⁷ to 10²¹ per cm³ that give the coefficient the carriers' own sign, and leave the Fermi level within 0.5 eV of the gap.", "Doping only moves the Fermi level in the static crystal's bands, which is crude at 10²¹ per cm³. Phonon drag and polarons are left out, and whether the crystal can be so doped or so heated isn't calculated.", "The remaining notes are on the crystal's structure and ground state.", "The gap in r²SCAN is typically 20 to 30% too narrow, by our tests."], "structure": {"cell": {"a": 2.903}, "sites": [["Ca", "1a", 0, 0, 0], ["O", "1b", 0.5, 0.5, 0.5]], "relaxed_in": "r²SCAN", "starting_structure": "a calculated one from the Materials Cloud three-dimensional crystals database, as copied in the data set Massive Atomic Diversity"}, "values": {"net_doping_per_cm3": [1e+18, 1e+19, 1e+20, 1e+21], "seebeck_coefficient_microvolt_per_K": {"300 K": [-531, -334, -152, -43], "600 K": [-624, -426, -235, -83], "900 K": [-679, -481, -287, -117]}, "seebeck_coefficient_with_scattering_by_density_of_states_microvolt_per_K": {"300 K": [-482, -286, -113, -26], "600 K": [-573, -376, -188, -52], "900 K": [-627, -429, -236, -76]}, "conductivity_over_relaxation_time_1e18_per_ohm_m_s": {"300 K": [0.041, 0.41, 3.9, 36], "600 K": [0.039, 0.38, 3.8, 36], "900 K": [0.037, 0.37, 3.7, 35]}, "fermi_level_above_the_conduction_band_bottom_eV": {"300 K": [-0.1, -0.03, 0.04, 0.25], "600 K": [-0.25, -0.13, 0.01, 0.24], "900 K": [-0.42, -0.24, -0.05, 0.22]}, "conductivity_mass_in_electron_masses": {"300 K": [0.69, 0.69, 0.71, 0.78], "600 K": [0.73, 0.73, 0.74, 0.79], "900 K": [0.76, 0.76, 0.77, 0.81]}, "seebeck_mass_in_electron_masses": {"300 K": [1.3, 1.3, 1.3, 1.4], "600 K": [1.4, 1.4, 1.4, 1.4], "900 K": [1.4, 1.4, 1.4, 1.5]}, "highest_power_factor_over_relaxation_time_1e10_W_per_m_K2_s": {"300 K": 9.2, "600 K": 27, "900 K": 48}, "doping_at_that_power_factor_per_cm3": {"300 K": 1e+20, "600 K": 4e+20, "900 K": 8e+20}, "seebeck_coefficient_at_that_power_factor_microvolt_per_K": {"300 K": -137, "600 K": -128, "900 K": -134}, "gap_of_these_bands_eV": 3.28}, "ground_state": {"method": "r²SCAN", "program": "dft", "energy_above_hull_meV_per_atom": 477, "magnetic_order": "none"}, "notes_on_the_results": {"notes": ["The bands have a gap of 3.28 eV, against a gap of 3.28 eV without spin–orbit coupling.", "Within 0.3 eV of their bottom, the conduction bands have minima at Γ (one valley, shared by 2 bands).", "The remaining notes are on the crystal's structure and ground state.", "The crystal lies 477 meV per atom above another structure of this formula, a measured one (COD 9006712) in space group Fm-3m."]}, "run_times": {"this_property": ["r²SCAN+SOC single point with band energies, 3 runs (2 atoms, 500 k-points): from 3 s (bands at 70 k-points) to 4 s (bands at 73 k-points) on 4 vCPUs (AMD EPYC), summing to 11 s.", "BoltzTraP2, band interpolation and Boltzmann transport (2 atoms, 5 bands, 202 irreducible k-points): 9 s on 4 vCPUs (Intel Xeon).", "BoltzTraP2, band interpolation and search for valleys (2 atoms, 5 bands, 202 irreducible k-points): 6 s on 4 vCPUs (Intel Xeon).", "Together these used 1.7 vCPU-minutes."]}}